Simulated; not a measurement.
{"formula": "Zr3Ta4", "space_group": "I4/mmm", "property": "electric field gradients and quadrupole couplings", "method": {"name": "r²SCAN", "program": "dft", "known_error": "In our tests on 74 crystals, 83 quadrupole couplings of various elements lay typically 10% from the measured ones, and within 25% four times in five, though small ones can be far off."}, "notes": ["The gradients are for atoms at rest. Vzz is the tensor's principal value of largest size. A coupling is the size of eQVzz/h, for the isotope's tabulated quadrupole moment Q (Stone, IAEA, INDC(NDS)-0833, 2021). A site's number counts its element's sites in the structure's order.", "Spin–orbit coupling is left out, which can move the gradients at and beside Ta. In our tests it moved some heavy elements' by next to nothing, and Bi's in Bi₂Se₃ by over half."], "caution": "Some of these results are doubtful; see the notes after them.", "values": {"sites": {"Zr1": {"Vzz_1e21_V_per_m2": -8.29, "asymmetry": 0.0, "isotope": "91Zr", "quadrupole_coupling_size_MHz": 35.3, "highest_NQR_line_MHz": 10.6}, "Zr2": {"Vzz_1e21_V_per_m2": -4.14, "asymmetry": 0.0, "isotope": "91Zr", "quadrupole_coupling_size_MHz": 17.6, "highest_NQR_line_MHz": 5.29}, "Ta1": {"Vzz_1e21_V_per_m2": 17.4, "asymmetry": 0.0, "Vzz_axis": "along c", "isotope": "181Ta", "quadrupole_coupling_size_MHz": 1337, "highest_NQR_line_MHz": 287}, "Ta2": {"Vzz_1e21_V_per_m2": 13.3, "asymmetry": 0.0, "Vzz_axis": "along c", "isotope": "181Ta", "quadrupole_coupling_size_MHz": 1021, "highest_NQR_line_MHz": 219}}}, "structure": {"cell": {"a": 3.382, "c": 24.756}, "sites": [["Zr", "2a", 0, 0, 0], ["Zr", "4e", 0, 0, 0.2924], ["Ta", "4e", 0, 0, 0.1334], ["Ta", "4e", 0, 0, 0.4241]], "relaxed_in": "r²SCAN", "starting_structure": "a calculated one from the Alexandria database"}, "ground_state": {"method": "r²SCAN", "program": "dft", "energy_above_hull_meV_per_atom": 107, "magnetic_order": "none"}, "notes_on_the_results": {"notes": ["By Löwdin's projections, Ta1's d orbitals hold 4.14 electrons, and dxy + dx²−y² − (dxz + dyz)/2 − dz² is +0.04, with z along the axis of Vzz; Ta2's d orbitals hold 4.15 electrons, and dxy + dx²−y² − (dxz + dyz)/2 − dz² is +0.06, with z along the axis of Vzz. These counts move charge from anions to cations, so they compare only between sites with like neighbours, and to about 0.03 electron. A positive imbalance makes Vzz more positive, but uneven p orbitals, which aren't counted, often outweigh it.", "At Zr1 and Zr2, a coarser mesh of k-points may change the gradient by up to a quarter, or by 0.04 × 10²¹ V/m² where it is small."]}, "run_times": {"this_property": ["r²SCAN single point with electric field gradients (7 atoms, 3,125 k-points): 11 s on 16 vCPUs (AMD EPYC).", "r²SCAN single point with electric field gradients (7 atoms, 1,323 k-points): 13 s on 4 vCPUs (AMD EPYC).", "r²SCAN single point (7 atoms, 675 k-points): 9 s on 4 vCPUs (AMD EPYC).", "Together these used 4.4 vCPU-minutes."]}}